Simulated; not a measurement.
{"what": "Modifying a surface, as before an etch: added I, on bare Cu(100)", "coverage": "8 I atoms in the cell, which is 7.9 per nm², or 1/2 for each (1×1) cell of the unreconstructed face", "series": "The coverage changes, through 1, 4, 8 and 12 in the cell.", "method": "Plane-wave PAW DFT in our DFT code, with a smooth cutoff centred on 570 eV, a Γ-centred 3×3 mesh, a dipole correction, and Gaussian smearing of 0.2 eV, extrapolated to zero. Slabs and gases were relaxed in r²SCAN+rVV10. RPBE and rev-vdW-DF2 are single points on the r²SCAN+rVV10 structures and lattice, and of those only rev-vdW-DF2 has dispersion. The cell keeps the untreated lattice, so a modified layer can be strained. Energies have no zero-point, thermal or spin–orbit terms, and none is a barrier. Each slab's energy had a search for lower electronic states, spin-polarised ones included. Each gas is the lowest of a few shapes, in each functional's own lowest spin, which needn't be the measured ground state.", "starting_surface": "Cu₈₀, over 101.4 Å². The slab was cut from the bulk crystal, with 5 atomic layers. The lowest 2 are held at the bulk's places.", "search": "Basin hopping with short anneals, on the learned potentials PET-MAD-XS and PET-MAD-S (1.6), which have no spin, tried 17,175 structures, with the added atoms on the surface, in its bonds and beneath it. From the lowest, 200 more were tried on another learned potential. The lowest structures on like materials and with other added elements were also tried here, first on a learned potential. The surface's own atoms could move, but none was added or lost. A structure didn't count if a molecule had come off, if two like added atoms had bonded, if one lay among the held atoms, or if it stood over 6 Å above the starting top. DFT calculated 20 of them and relaxed 9, with PET-MAD-S choosing the optimiser's steps. DFT ranked them without spin, apart from the few that had a search for lower states, and then tried 16 of the others again with spin. The lowest in this cell needn't be the real surface's form, nor one that it can reach.", "known_errors": "This kind's check against measurements passed for structures, and missed for energies and levels. In r²SCAN+rVV10, 25 bond lengths of adatoms on metals, Si and Ge were off by a mean 1.3% (0.03 Å), and the commonest site was right in all 30 layers, though for I on Ni(100) the lowest structure was a rebuilt one, and not the measured overlayer. It overbound H, O, Cl and I on metals by a mean 12% of the bond to the free atom (0.41 eV in 14 cases, against a mark of 8%), and by 28% in the four with a halogen. On those 14, rev-vdW-DF2 erred by 12% and RPBE by 5%. They take the lowest calculated coverage, which can be below the measured one. In r²SCAN+rVV10, eight changes of a work function, ionisation energy or electron affinity were off by a mean 38% (0.51 eV, against a mark of 25%), and 11 of 12 measured signs were right. The largest error was 87% (2.6 eV), for O on diamond, where the search found a rebuilt layer that the real surface needn't have. Against nine measured enthalpies of reactions among main-group gases, the bare electronic energies were off by a mean 2% (0.16 eV) in r²SCAN+rVV10, 8% in RPBE, 5% in rev-vdW-DF2 and 2% in HSE06. Against four of tungsten's fluorides, which also lack spin–orbit coupling, r²SCAN+rVV10 overbound by a mean 7% (0.9 eV). Removal energies haven't been checked against measurements, and aren't etch rates. They can jump by several eV between coverages, with how well the hole heals. Of about 1,600 whose remaining atoms another calculation also reached, a fifth were over 10% lower with the rest in its lowest known form. RPBE's removal energies can be far below the others'. In one test each on Si, TiN and HfO₂, relaxing the slabs in RPBE at its own volume raised them by 1, 5 and 19% (up to 0.65 eV), which closed under a fifth of that difference. A second search, twice as hard and from another seed, ended over 0.05 eV a cell above or below the first in 3 of 78 plain overlayers, and in 33 of 76 rebuilt layers. Those 33 differed by a median 3% of the mean reaction energy (0.04 eV), and four by over 10%. On the same structures and one k-point, VASP differed from our DFT code by a mean 0.7% in both 173 reaction energies (0.01 eV) and 100 removal energies (0.03 eV). Lower structures can still have been missed. A rebuilt layer's shift of levels depends on the structure that its search ended in, which all the methods share. In 76 such layers a second search moved it by a mean 22% (0.24 eV) in r²SCAN+rVV10, and by up to 2 eV, with a change of sign. It moved 78 plain overlayers' shifts by a mean 4%, and seven of those by 0.05 to 0.5 eV.", "lowest_structure_in_r²SCAN+rVV10": "Back bonds broken in the cell: 14. Added atoms that lie beneath a neighbour: 0. Atoms other than H, N, O, S and halogens that lie over 1.2 Å from the starting places that they best match: 2 Cu (up to 5.5 Å; 2 lifted by over 1.5 Å, and at most 1.9). New bonds among the surface's own atoms: 8 Cu–Cu.", "reaction_energies_eV (negative is downhill)": [{"reaction": "1/2 I₂(g) → I(surface)", "mean_from_the_starting_surface": {"r²SCAN+rVV10": -1.72, "RPBE": -0.85, "rev-vdW-DF2": -1.44}, "methods_on_its_sign": "they agree", "mean_from_4_to_8_in_the_cell": {"r²SCAN+rVV10": -1.13, "RPBE": -0.28, "rev-vdW-DF2": -0.93}}, {"reaction": "I(g) → I(surface)", "mean_from_the_starting_surface": {"r²SCAN+rVV10": -2.77, "RPBE": -1.84, "rev-vdW-DF2": -2.56}, "methods_on_its_sign": "they agree"}, {"reaction": "HI(g) → I(surface) + 1/2 H₂(g)", "mean_from_the_starting_surface": {"r²SCAN+rVV10": -1.67, "RPBE": -0.81, "rev-vdW-DF2": -1.43}, "methods_on_its_sign": "they agree"}], "taking_off_an_atom": {"about": "The energy to take one atom of the surface into the gas, alone or with ligands from within 5 Å. PET-MAD-S ranked up to 12 unlike atoms that have enough within that reach, mostly with only their own and the nearest others, and DFT relaxed what the easiest of those left behind. That had no further search, so each value is an upper bound on its reaction's energy in this cell. A lone atom was taken from a modified site. Bonds and moves are net changes, since a like atom can drop into the hole. Only these products were tried.", "from_this_surface": [{"leaves_as": "Cu(g)", "its_unpaired_electrons_in_r²SCAN+rVV10": 1, "energy_eV": {"r²SCAN+rVV10": 4.19, "RPBE": 2.91, "rev-vdW-DF2": 3.6}, "methods_on_the_sign": "they agree", "bonds_cut": {"Cu–Cu": 7, "Cu–I": 2}, "atoms_tried": 8, "largest_move_of_the_rest_Å": 0.35}, {"leaves_as": "CuI(g)", "its_unpaired_electrons_in_r²SCAN+rVV10": 0, "energy_eV": {"r²SCAN+rVV10": 3.08, "RPBE": 1.42, "rev-vdW-DF2": 2.55}, "methods_on_the_sign": "they agree", "bonds_cut": {"Cu–Cu": 5, "Cu–I": 4}, "its_ligands": "It had 1 of its 1 ligand already.", "atoms_tried": 9, "largest_move_of_the_rest_Å": 0.47}, {"leaves_as": "CuI₂(g)", "its_unpaired_electrons_in_r²SCAN+rVV10": 1, "energy_eV": {"r²SCAN+rVV10": 2.91, "RPBE": 0.6, "rev-vdW-DF2": 2.39}, "methods_on_the_sign": "they agree", "bonds_cut": {"Cu–Cu": 5, "Cu–I": 6}, "its_ligands": "It had 2 of its 2 ligands, but by the net change it left 1 of those behind, and took 1 from other atoms.", "atoms_tried": 9, "largest_move_of_the_rest_Å": 2.3}], "from_the_starting_surface": [{"leaves_as": "Cu(g)", "its_unpaired_electrons_in_r²SCAN+rVV10": 1, "energy_eV": {"r²SCAN+rVV10": 4.73, "RPBE": 3.5, "rev-vdW-DF2": 4.13}, "methods_on_the_sign": "they agree", "bonds_cut": {"Cu–Cu": 8}, "atoms_tried": 1, "largest_move_of_the_rest_Å": 0.03}]}, "the_modified_layer": {"about": "All in r²SCAN+rVV10, as means over each group. For the surface's own atoms, two numbers are the values before and after the modification. Bonds are judged by distance. A back bond joins two of the starting surface's atoms, other than H and terminal groups, and counts as broken once it's 25% longer or another atom has gone into it. ICOHP (more negative for a stronger covalent bond, and not a bond energy) and the bond order ICOBI come from our DFT code's own, still provisional projection, and compare only between bonds of the same elements. Bader's charges are left out where their basins are in doubt. Löwdin's depend on the projection, and show only trends.", "added_atoms": [{"atoms": "4 I, bonded to 2 Cu", "height_over_those_Å": 1.77, "Bader_charge_e": -0.34, "Löwdin_charge_e": -0.36, "I–Cu": {"length_Å": 2.623, "range_Å": [2.55, 2.74], "ICOHP_eV": -1.31, "ICOBI": 0.22}}, {"atoms": "2 I, bonded to 3 Cu", "height_over_those_Å": 1.47, "Bader_charge_e": -0.28, "Löwdin_charge_e": -0.28, "I–Cu": {"length_Å": 2.735, "range_Å": [2.54, 2.98], "ICOHP_eV": -0.99, "ICOBI": 0.16}}, {"atoms": "1 I, bonded to 5 Cu", "height_over_those_Å": 1.76, "Bader_charge_e": -0.27, "Löwdin_charge_e": -0.24, "I–Cu": {"length_Å": 2.749, "range_Å": [2.6, 2.85], "ICOHP_eV": -0.87, "ICOBI": 0.14}}, {"atoms": "1 I, bonded to 4 Cu", "height_over_those_Å": 1.54, "Bader_charge_e": -0.23, "Löwdin_charge_e": -0.22, "I–Cu": {"length_Å": 2.685, "range_Å": [2.65, 2.76], "ICOHP_eV": -0.93, "ICOBI": 0.14}}], "lowest_and_highest_added_atom_over_the_starting_top_Å": [0.59, 4.16], "mean_distance_to_the_nearest_like_added_atom_Å": {"I": 3.74}, "the_surface's_atoms": [{"atoms": "12 Cu, bonded to 1 I of the added atoms", "rise_Å": 0.05, "Bader_charge_e": [-0.01, 0.11], "change_of_Löwdin_charge_e": 0.14, "back_bonds_an_atom": {"before": 8.7, "kept": 8.1, "broken": 0.6, "new": {"Cu": 0.2}}, "kept_back_bonds": {"to": "Cu", "length_Å": [2.502, 2.521], "ICOHP_eV": [-0.88, -0.84], "ICOBI": [0.123, 0.117]}}, {"atoms": "2 Cu, bonded to 2 I of the added atoms", "rise_Å": -0.11, "Bader_charge_e": [-0.02, 0.14], "change_of_Löwdin_charge_e": 0.21, "back_bonds_an_atom": {"before": 8.0, "kept": 7.0, "broken": 1.0}, "kept_back_bonds": {"to": "Cu", "length_Å": [2.497, 2.495], "ICOHP_eV": [-0.88, -0.86], "ICOBI": [0.125, 0.118]}}, {"atoms": "1 lifted Cu, bonded to 3 I of the added atoms", "rise_Å": 1.85, "Bader_charge_e": [-0.02, 0.27], "change_of_Löwdin_charge_e": 0.31, "back_bonds_an_atom": {"before": 8.0, "kept": 1.0, "broken": 7.0, "new": {"Cu": 4.0}}, "kept_back_bonds": {"to": "Cu", "length_Å": [2.517, 2.501], "ICOHP_eV": [-1.09, -0.81], "ICOBI": [0.152, 0.131]}}, {"atoms": "1 lifted Cu, bonded to 4 I of the added atoms", "rise_Å": 1.92, "Bader_charge_e": [-0.02, 0.25], "change_of_Löwdin_charge_e": 0.3, "back_bonds_an_atom": {"before": 8.0, "kept": 0.0, "broken": 8.0, "new": {"Cu": 5.0}}}], "broken_back_bonds_in_the_cell": 14}, "levels_eV": {"work_function_before_and_after": {"r²SCAN+rVV10": [4.59, 5.07], "RPBE": [4.34, 4.79], "rev-vdW-DF2": [4.76, 5.1]}, "its_change": {"r²SCAN+rVV10": 0.48, "RPBE": 0.45, "rev-vdW-DF2": 0.34}}, "other_structures": {"others_that_r²SCAN+rVV10_relaxed_to_within_0.01_to_0.2_eV_a_cell": 1, "some_with_other_sites_or_bonds (which needn't be the next lowest)": [{"r²SCAN+rVV10_energy_above_this_one_eV_a_cell": 0.3, "added_atoms": "4 I bonded to 3 Cu; 2 I bonded to 2 Cu; 2 I bonded to 4 Cu. Broken bonds of the surface's own: 17. New ones: 8."}, {"r²SCAN+rVV10_energy_above_this_one_eV_a_cell": 0.51, "added_atoms": "8 I bonded to 4 Cu. Broken bonds of the surface's own: 0."}]}, "structure": {"about": "Relaxed in r²SCAN+rVV10, in Cartesian Å, and without its 32 deepest atoms.", "cell": [[10.07, 0.0, 0.0], [0.0, 10.07, 0.0], [0.0, 0.0, 27.0]], "added": ["I 9.08 5.03 13.25", "I 2.06 7.02 11.37", "I 2.06 3.05 11.37", "I 5.21 5.03 11.33", "I 4.65 10.07 11.20", "I 7.90 8.00 11.19", "I 7.90 2.07 11.18", "I 1.01 10.07 9.68"], "others": ["Cu 7.79 5.05 11.01", "Cu 0.21 5.04 10.94", "Cu 3.77 3.76 9.22", "Cu 3.77 6.31 9.22", "Cu 6.34 3.78 9.19", "Cu 6.34 6.29 9.19", "Cu 6.29 8.81 9.17", "Cu 6.29 1.26 9.17", "Cu 8.86 3.79 9.15", "Cu 8.87 6.28 9.15", "Cu 3.75 8.76 9.13", "Cu 3.75 1.31 9.13", "Cu 1.27 6.30 9.06", "Cu 1.27 3.77 9.06", "Cu 8.85 8.80 8.97", "Cu 8.85 1.27 8.97", "Cu 5.04 5.03 7.41", "Cu 5.04 2.53 7.40", "Cu 5.04 7.54 7.40", "Cu 5.03 10.07 7.38", "Cu 7.55 5.03 7.37", "Cu 0.01 5.03 7.36", "Cu 2.51 10.07 7.36", "Cu 2.56 5.03 7.35", "Cu 7.54 2.53 7.35", "Cu 7.53 7.54 7.35", "Cu 2.55 7.54 7.34", "Cu 2.55 2.53 7.34", "Cu 7.50 10.07 7.31", "Cu 0.01 7.53 7.28", "Cu 0.01 2.54 7.28", "Cu 10.04 10.07 7.24", "Cu 3.78 1.26 5.58", "Cu 3.78 8.81 5.58", "Cu 6.29 3.78 5.58", "Cu 6.29 6.29 5.58", "Cu 1.28 6.29 5.56", "Cu 1.28 3.78 5.56", "Cu 6.27 1.26 5.56", "Cu 8.80 6.28 5.56", "Cu 8.80 3.79 5.56", "Cu 6.27 8.81 5.56", "Cu 3.80 3.79 5.55", "Cu 3.80 6.28 5.55", "Cu 1.27 1.26 5.55", "Cu 1.27 8.81 5.55", "Cu 8.79 1.27 5.55", "Cu 8.79 8.80 5.55"]}, "run_times": ["r²SCAN+rVV10 relaxation of the starting surface in our DFT code, with other functionals' single points (80 atoms): 1,246 s on 16 vCPUs (AMD EPYC).", "r²SCAN+rVV10 relaxations of a gas in our DFT code, with other functionals' single points, 7 runs (1 to 3 atoms): 29 to 1,173 s each on 8 vCPUs (AMD EPYC).", "relaxations with the treatment undone, on the learned potential PET-MAD-S (1.6): 17 s on 32 vCPUs (Intel Xeon 6975P-C).", "r²SCAN+rVV10 relaxations of the surfaces that products leave behind, in our DFT code, with other functionals' single points, 2 runs (79 to 86 atoms): 640 to 3,018 s each on 32 vCPUs (AMD EPYC).", "basin hopping on the learned potentials PET-MAD-XS and PET-MAD-S (1.6), 2 runs (88 atoms): 1,354 to 1,366 s each on 16 vCPUs (AMD EPYC, Intel Xeon).", "random changes to structures, with no calculation: 9 s on 4 vCPUs (AMD EPYC).", "relaxations with a learned potential, and not DFT, 3 runs (88 atoms): 1 to 18 s each on one shared H100.", "r²SCAN+rVV10 relaxations of a coverage's candidates in our DFT code, with other functionals' single points, 2 runs (88 atoms): 2,397 to 2,583 s each on 32 vCPUs (AMD EPYC)."]}